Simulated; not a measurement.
{"formula": "CsMnHP3O10", "space_group": "C2", "property": "surface energy and band edges", "of": {"face": "(2 2 -1)", "terminations": ["O, with half a plane of O at 1.04 Å and P at 1.37 Å beneath it as cut", "half a plane of O, with O at 0.55 Å, P at 1.43 Å, 2 O at 1.55 Å, MnPO at 1.70 Å, O at 1.91 Å, CsH at 2.26 Å, 2 O at 2.38 Å, P at 2.67 Å, 2 O at 3.02 Å and O at 3.60 Å beneath it as cut"]}, "method": {"name": "r²SCAN+U (U = 1.7 eV on Mn) on a slab", "program": "dft"}, "notes": ["The cut isn't flat, but goes round some atoms.", "The cut breaks 10.4 Cs–O (3.13 to 3.88 Å), 3.9 Mn–O (1.92 to 2.18 Å) and 1.3 H–O (1.20 Å) bonds per nm², for the two new faces together.", "The slab's two sides differ, so its energy and stress are their means, and any pair of numbers is in the order of the terminations.", "With a U, the d or f electrons at a face may have several states, and no other was sought.", "The slab is bare and stoichiometric. A learned potential (PET-OMat) chose its cut.", "The remaining notes are on the crystal's structure and ground state.", "In our tests on oxides, the gap in r²SCAN with a U missed measured ones by 0.5 eV on average, and was about as often too wide as too narrow.", "r²SCAN+U can choose the wrong magnetic order, or give one to a crystal that really has none."], "caution": "Some of these results are doubtful; see the notes after them.", "values": {"mean_surface_energy_J_per_m2": null, "ionisation_energy_eV": null, "electron_affinity_eV": null}, "structure": {"cell": {"a": 8.998, "b": 8.678, "c": 6.55, "beta": 113.43}, "sites": [["Cs", "2a", 0, 0, 0], ["Mn", "2b", 0, 0.6671, 0.5], ["H", "2b", 0, 0.2516, 0.5], ["P", "2a", 0, 0.5675, 0], ["P", "4c", 0.177, 0.3836, 0.3931], ["O", "4c", 0.0532, 0.2563, 0.359], ["O", "4c", 0.0653, 0.6553, 0.8584], ["O", "4c", 0.1414, 0.4526, 0.1493], ["O", "4c", 0.1492, 0.8314, 0.5204], ["O", "4c", 0.1634, 0.5139, 0.5408]], "relaxed_in": "r²SCAN+U (U = 1.7 eV on Mn)", "starting_structure": "a measured one from the Crystallography Open Database", "slab": {"atoms": 96, "thickness_A": 18.3, "surface_cell": {"a": 6.25, "b": 12.6, "gamma": 77.5}}}, "ground_state": {"method": "r²SCAN+U", "program": "dft", "energy_above_hull_meV_per_atom": 0, "magnetic_order": "antiferromagnetic"}, "notes_on_the_results": {"notes": ["As cut, the slab has an electric field inside, from a polar cut or from charge that passes between its sides, and it wasn't relaxed. Another termination of this face needn't have one. Such a field tilts a slab's levels, and makes its energy depend on its thickness. So its figures are unreliable, and none is given as a value."], "on_the_method": {"known_error": "None applies, since it gives no value."}}, "run_times": {"this_property": ["The learned potential PET-OMat, first guess at the structure, which DFT may not use (32 atoms): 13 s on 4 vCPUs (AMD EPYC).", "The learned potential PET-OMat, screening and relaxations of candidate slabs, 5 runs: from 3.1 min (at most 96 atoms, 1 face) to 11 min (at most 96 atoms, 9 faces) on 16 vCPUs, summing to 32 min.", "r²SCAN+U single point, 18 runs (spin-polarised): from 14 s (32 atoms, 36 k-points) to 12 min (96 atoms, 45 k-points, cell with vacuum) on 16 vCPUs, summing to 67 min.", "r²SCAN+U single point (160 atoms, 35 k-points, spin-polarised, cell with vacuum): 14 min on 32 vCPUs (AMD EPYC).", "r²SCAN+U relaxation in a fixed cell, 8 runs (spin-polarised): from 57 s (32 atoms, 36 k-points, 8 steps) to 12 min (96 atoms, 18 k-points, cell with vacuum, 9 steps) on 16 vCPUs (AMD EPYC), summing to 34 min.", "r²SCAN+U single point with band energies, 3 runs (spin-polarised): from 13 s (32 atoms, 18 k-points, bands at 1 k-point) to 12 min (96 atoms, 45 k-points, bands at 17 k-points, cell with vacuum) on 16 vCPUs (AMD EPYC), summing to 21 min.", "HSE06 single point with band energies (32 atoms, 18 k-points, bands at 2 k-points, spin-polarised): 55 s on 16 vCPUs (AMD EPYC).", "HSE06 single point, unfinished (64 atoms, 8 k-points, spin-polarised, cell with vacuum): 13 h on 16 vCPUs (Intel Xeon).", "HSE06 single point (96 atoms, 2 k-points, spin-polarised, cell with vacuum): 30 min on 32 vCPUs (AMD EPYC).", "Together these used 265 vCPU-hours.", "These runs were for 4 cuts of its faces together."]}}